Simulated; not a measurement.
{"formula": "LiFe4CrO8", "space_group": "C2/m", "property": "refractive index and optical absorption", "method": {"name": "r²SCAN+U by independent particles, moved to HSE06's gap, without excitons, local fields, phonons or spin–orbit coupling", "program": "dft", "known_error": "We have no test on magnets, and in our tests on 54 other crystals with direct gaps over 1.2 eV, it missed the refractive index measured below the gap by 3% on average."}, "notes": ["In a magnet one shift for all transitions is crude, and those within an ion's own shell, which colour many such crystals, are missing.", "The onsets share the error of HSE06's gap. In our tests on 44 magnetic insulators of 3d metals, HSE06 missed the measured gap, mostly an edge of absorption, by 0.7 eV on average, and was usually too wide.", "The remaining notes are on the crystal's structure and ground state.", "In our tests on oxides, the gap in r²SCAN with a U missed measured ones by 0.5 eV on average, and was about as often too wide as too narrow.", "r²SCAN+U can choose the wrong magnetic order, or give one to a crystal that really has none."], "structure": {"cell": {"a": 10.091, "b": 5.9, "c": 5.881, "beta": 124.89}, "sites": [["Li", "2a", 0, 0, 0], ["Fe", "4e", 0.25, 0.25, 0], ["Fe", "4i", 0.3774, 0, 0.6144], ["Cr", "2c", 0, 0, 0.5], ["O", "4i", 0.2424, 0, 0.7506], ["O", "4i", 0.2482, 0, 0.2278], ["O", "8j", 0.009, 0.2382, 0.7465]], "relaxed_in": "r²SCAN+U (U = 2.5 eV on Fe and 1 eV on Cr)", "starting_structure": "a calculated one from the Materials Project"}, "values": {"refractive_index_at_long_wavelengths": 2.23, "electronic_permittivity": 4.97, "refractive_index_at_589_nm": 2.35, "refractive_index_at_589_nm_by_polarisation": {"at 22° from a": 2.28, "at 57° from c": 2.37, "along b": 2.4}, "birefringence_at_long_wavelengths": 0.098, "birefringence_at_589_nm": 0.12, "abbe_number": 12, "onset_of_direct_absorption_at_1_per_μm_eV": 3.23, "onset_above_band_gap_eV": 0.61, "onset_of_direct_absorption_at_10_per_μm_eV": 3.46, "direct_absorption_at_589_nm_per_μm": 0, "efficiency_of_an_ideal_solar_cell_0.5_μm_thick_by_direct_absorption_percent": 2.1}, "ground_state": {"method": "r²SCAN+U", "program": "dft", "energy_above_hull_meV_per_atom": 13, "magnetic_order": "ferrimagnetic"}, "notes_on_the_results": {"notes": ["Every transition is moved up by 0.88 eV, which makes the least direct gap 3.17 eV, as in HSE06. The band gap in HSE06 is 2.62 eV, and without a phonon or the flip of a spin nothing is absorbed between the two.", "The transition across r²SCAN+U's least direct gap, at Γ, is weak: its Kane energy 2|p|²/m is 0.26 eV, as a mean over polarisations. That is summed over the 2 transitions within about 0.03 eV of the lowest. The first transition at that point whose mean Kane energy is 1 eV or more lies 1.76 eV higher.", "The polarisations' onsets lie close together: their spread, from where one reaches 1 per μm to where all do, is 0.03 eV.", "Up to 10 eV, the mean ε₂, smoothed by 0.1 eV, has peaks of 4.6 at 4.3 eV, 5.6 at 5.2 eV and 5.6 at 6.4 eV.", "Sunlight (AM1.5G) offers 4.9 mA/cm² above the band gap of 2.62 eV, of which a film 500 nm thick on a mirror, with no reflection at its front, absorbs 1.0 by direct transitions. With only the radiative loss of a perfect absorber with that gap, a film's efficiency would be 2.1%."]}, "run_times": {"this_property": ["HSE06 single point with band energies (14 atoms, 48 k-points, bands at 7 k-points, spin-polarised): 28 s on 16 vCPUs (Intel Xeon).", "r²SCAN+U single point with independent-particle optics (14 atoms, 300 k-points, 127 bands, k·p interpolation between the k-points, spin-polarised): 73 s on 16 vCPUs (Intel Xeon).", "r²SCAN+U single point with independent-particle optics (14 atoms, 300 k-points, 1 k-point for the optics, 44 empty bands, spin-polarised): 40 s on 16 vCPUs (Intel Xeon).", "Together these used 38 vCPU-minutes."]}}